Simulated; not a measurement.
{"formula": "C8H12CdN8O4", "space_group": "P2_1/c", "property": "refractive index and optical absorption", "method": {"name": "r²SCAN+rVV10 by independent particles, moved to HSE06's gap, without excitons, local fields, phonons or spin–orbit coupling", "program": "dft", "known_error": "In our tests on 54 crystals with direct gaps over 1.2 eV, it missed the refractive index measured below the gap by 3% on average, while Abbe numbers were about a quarter too high, and absorption near the edge was often only half the measured."}, "notes": ["Local fields would lower the index and the absorption most for light polarised perpendicular to its chains.", "Coordinates of k are in the reciprocal axes of the conventional cell.", "The remaining notes are on the crystal's structure and ground state.", "The gap in r²SCAN+rVV10 is typically 20 to 30% too narrow, by our tests."], "caution": "The crystal's structure or ground state is in some doubt; see the notes after the results.", "structure": {"cell": {"a": 4.751, "b": 10.986, "c": 12.325, "beta": 102.4}, "sites": [["Cd", "2a", 0, 0, 0], ["C", "4e", 0.2636, 0.0664, 0.6856], ["C", "4e", 0.2854, 0.0882, 0.4883], ["C", "4e", 0.3877, 0.0333, 0.5916], ["C", "4e", 0.3972, 0.0553, 0.3977], ["O", "4e", 0.2755, 0.6744, 0.5322], ["O", "4e", 0.3304, 0.14, 0.0929], ["N", "4e", 0.0323, 0.1637, 0.7886], ["N", "4e", 0.1229, 0.1709, 0.6941], ["N", "4e", 0.1166, 0.0587, 0.8355], ["N", "4e", 0.2626, 0.5047, 0.2736], ["H", "4e", 0.1135, 0.1548, 0.4787], ["H", "4e", 0.3069, 0.7057, 0.607], ["H", "4e", 0.2318, 0.2043, 0.1284], ["H", "4e", 0.312, 0.0973, 0.3177], ["H", "4e", 0.4496, 0.683, 0.5022], ["H", "4e", 0.4832, 0.1027, 0.1516]], "relaxed_in": "r²SCAN+rVV10", "starting_structure": "a measured one from the Crystallography Open Database"}, "values": {"refractive_index_at_long_wavelengths": 1.78, "electronic_permittivity": 3.16, "refractive_index_at_589_nm": 1.83, "refractive_index_at_589_nm_by_polarisation": {"at 33° from a": 1.64, "along b": 1.77, "at 20° from c": 2.06}, "birefringence_at_long_wavelengths": 0.359, "birefringence_at_589_nm": 0.422, "abbe_number": 19, "onset_of_direct_absorption_at_1_per_μm_eV": 4.44, "onset_above_band_gap_eV": 0.4, "onset_of_direct_absorption_at_10_per_μm_eV": 4.44, "direct_absorption_at_589_nm_per_μm": 0, "efficiency_of_an_ideal_solar_cell_0.5_μm_thick_by_direct_absorption_percent": 0.0}, "ground_state": {"method": "r²SCAN+rVV10", "program": "dft", "energy_above_hull_meV_per_atom": 205, "magnetic_order": "none"}, "notes_on_the_results": {"notes": ["Every transition is moved up by 0.74 eV, which makes the least direct gap 4.44 eV, as in HSE06. The band gap in HSE06 is 4.03 eV, and without phonons nothing is absorbed between the two.", "The transition across r²SCAN+rVV10's least direct gap, at the zone-boundary point k = (0.5, 0, 0), is allowed: its Kane energy 2|p|²/m is 2.59 eV, as a mean over polarisations. That is summed over the 2 transitions within about 0.03 eV of the lowest. Another strong transition lies only 0.07 eV higher, and isn't counted.", "Up to 11 eV, the mean ε₂, smoothed by 0.1 eV, has 6 peaks, of which the lowest in energy and the most prominent are 8.9 at 4.5 eV, 2.0 at 5.2 eV, 2.4 at 5.8 eV and 2.5 at 7.6 eV.", "The onsets share the error of HSE06's gap. In our tests on crystals other than halides to which it gave 4 to 6 eV, HSE06 missed 14 measured band gaps by 0.4 eV on average, nearly always too narrow, and 28 edges of absorption by as much, either way.", "The remaining notes are on the crystal's structure and ground state.", "Its volume ends 10% smaller and its cell's a ends 11% shorter than in the measured structure from which it began. The calculation leaves out thermal and zero-point expansion."]}, "run_times": {"this_property": ["HSE06 single point with band energies (66 atoms, 12 k-points, bands at 6 k-points): 33 s on 32 vCPUs (AMD EPYC).", "r²SCAN+rVV10 single point with independent-particle optics (66 atoms, 32 k-points, 283 bands, k·p interpolation between the k-points): 50 s on 16 vCPUs (AMD EPYC).", "r²SCAN+rVV10 single point with independent-particle optics (66 atoms, 32 k-points, 1 k-point for the optics, 98 empty bands): 39 s on 16 vCPUs (AMD EPYC).", "Together these used 41 vCPU-minutes."]}}